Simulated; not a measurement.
{"formula": "BiScO4", "space_group": "P2/c", "property": "large polarons", "method": {"name": "r²SCAN, by Fröhlich's model and Feynman's solution of it, from the band masses, the Born charges and the vibrations at Γ", "program": "dft", "known_error": "In our tests on six simple semiconductors and halides, the electrons' coupling lay within 20% of the value that follows from measurements in five (listed by Devreese, arXiv:cond-mat/0004497) and was half of it in CuCl (whose measured phonon we took from memory), and holes, edges of d or f bands and compounds of Pb, Bi or Po weren't tested."}, "notes": ["Spin–orbit coupling is left out. Where an edge is made of the levels of Bi, other than s levels, it can change that carrier's mass severalfold, and the other values change with the mass.", "Masses are in electron masses, at the polar phonons' energy from each band edge, and α is the Fröhlich coupling. The model leaves out short-range forces, which can trap a carrier whatever its α.", "Here k is in the reciprocal vectors of the cell that is given.", "The remaining notes are on the crystal's structure and ground state.", "The gap in r²SCAN is typically 20 to 30% too narrow, by our tests."], "structure": {"cell": {"a": 4.903, "b": 5.804, "c": 5.324, "beta": 91.31}, "sites": [["Bi", "2e", 0, 0.1751, 0.25], ["Sc", "2f", 0.5, 0.6643, 0.25], ["O", "4g", 0.2291, 0.1057, 0.9253], ["O", "4g", 0.2723, 0.3964, 0.4205]], "relaxed_in": "r²SCAN", "starting_structure": "a calculated one from the Open Quantum Materials Database"}, "values": {"electron_frohlich_coupling": 1.21, "electron_polaron_binding_meV": 85, "electron_polaron_mass_m_e": 0.53, "hole_frohlich_coupling": null, "hole_polaron_binding_meV": null, "hole_polaron_mass_m_e": null, "mean_longitudinal_polar_phonon_meV": 69}, "ground_state": {"method": "r²SCAN", "program": "dft", "energy_above_hull_meV_per_atom": 23, "magnetic_order": "none"}, "notes_on_the_results": {"notes": ["ε∞ is 5.42 and ε₀ is 17.7, and 1/ε∞ − 1/ε₀, as a mean over directions, is 0.128. The longitudinal polar modes that screen most lie between 37 and 85 meV.", "Electrons, at Γ: the conductivity mass is 0.42, and α uses ⟨√m⟩² = 0.43. Summed over the polar modes, α is 1.21, and with a mean phonon of 69 meV the length √(ħ/2mω) is 11.3 Å. The polaron is bound by 84.7 meV, and its mass is 0.53.", "Holes, at a point near k = (0.38, 0, −0.12): the conductivity mass is 2.6, and α uses ⟨√m⟩² = 2.7. Summed over the polar modes, α is 2.99, and with a mean phonon of 69 meV the length √(ħ/2mω) is 4.5 Å. The polaron is bound by 215 meV, and its mass is 5.0. So heavy a carrier, with so short a length, may really be a small polaron, which this model doesn't describe. None of these numbers for the holes counts as a value, since in r²SCAN another valley at the zone-boundary point k = (0, 0.5, 0), or a flat stretch of the band, lies within 0.05 eV of their edge, and the model leaves that out."]}, "run_times": {"this_property": ["r²SCAN DFPT Γ-point phonons, permittivity and Born charges with their ground state (12 atoms, 96 k-points, further k-points of its own for the field's response): 53 s on 16 vCPUs (AMD EPYC).", "r²SCAN single point with band energies, 4 runs (12 atoms, 60 k-points): from 11 s (bands at 14 k-points) to 25 s (bands at 105 k-points) on 4 vCPUs (AMD EPYC), summing to 59 s.", "r²SCAN single point with band energies (12 atoms, 60 k-points, bands at 196 k-points): 7 s on 16 vCPUs (AMD EPYC).", "Together these used 20 vCPU-minutes."]}}